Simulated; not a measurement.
{"formula": "C20H18FeO", "space_group": "P2_1", "property": "effective masses", "method": {"name": "r²SCAN+rVV10 without spin–orbit coupling or phonons, as the bare bands' conductivity masses, averaged over each edge's carriers at 300 K", "program": "The DFT code and BoltzTraP2 26.3.1"}, "notes": ["A carrier's mass is the harmonic mean over directions.", "The distance to the next band is the least at one k-point, among the states within 0.1 eV of the edge.", "A density-of-states mass gives the effective density of states at 300 K, and can lie under the conductivity mass where a band isn't parabolic.", "Values are capped at 50 mₑ. A heavier mass is only rough, and the interpolation's noise can make it far too light.", "Coordinates of k are in the reciprocal axes of the conventional cell.", "The remaining notes are on the crystal's structure and ground state.", "In a crystal of molecules, the gap in r²SCAN+rVV10 was typically 35 to 45% narrower than by G₀W₀ in our tests."], "structure": {"cell": {"a": 7.257, "b": 10.399, "c": 9.671, "beta": 99.86}, "sites": [["Fe", "2a", 0.237, -0.001, 0.4242], ["H", "2a", 0.0433, 0.2009, 0.1312], ["H", "2a", 0.0664, 0.4638, 0.4404], ["H", "2a", 0.124, 0.574, 0.6957], ["H", "2a", 0.0889, 0.9473, 0.1427], ["H", "2a", 0.1006, 0.1659, 0.869], ["H", "2a", 0.181, 0.7702, 0.5583], ["H", "2a", 0.229, 0.5926, 0.1673], ["H", "2a", 0.2295, 0.2656, 0.3921], ["H", "2a", 0.2378, 0.1639, 0.6481], ["H", "2a", 0.3009, 0.3609, 0.1649], ["H", "2a", 0.268, 0.6507, 0.9329], ["H", "2a", 0.2797, 0.7618, 0.3031], ["H", "2a", 0.2913, 0.3401, 0.7979], ["H", "2a", 0.3578, 1.0069, 0.9065], ["H", "2a", 0.3432, 0.1532, 0.1466], ["H", "2a", 0.3882, 0.4385, 0.5646], ["H", "2a", 0.4699, 0.5425, 0.8187], ["H", "2a", 0.4736, 0.961, 0.6754], ["C", "2a", -0.007, 0.9319, 0.4703], ["C", "2a", 0.0124, 0.303, 0.1304], ["C", "2a", 0.0364, 0.491, 0.6654], ["C", "2a", 0.0692, 0.064, 0.869], ["C", "2a", 0.077, 0.9247, 0.2499], ["C", "2a", 0.1161, 0.5231, 0.1504], ["C", "2a", 0.1233, 0.8292, 0.4695], ["C", "2a", 0.1568, 0.3926, 0.15], ["C", "2a", 0.173, 0.8435, 0.8902], ["C", "2a", 0.1757, 0.825, 0.3338], ["C", "2a", 0.2135, 0.9746, 0.8897], ["C", "2a", 0.3158, 0.1861, 0.4359], ["C", "2a", 0.3275, 0.7443, 0.9101], ["C", "2a", 0.3224, 0.1333, 0.5726], ["C", "2a", 0.4016, 0.3101, 0.879], ["C", "2a", 0.4371, 0.1116, 0.3649], ["C", "2a", 0.4479, 0.0264, 0.5875], ["C", "2a", 0.4757, 0.7779, 0.0272], ["C", "2a", 0.4807, 0.5134, 0.5403], ["C", "2a", 0.4719, 0.1304, 0.2194], ["O", "2a", 0.3965, 0.7344, 0.7806]], "relaxed_in": "r²SCAN+rVV10", "starting_structure": "a measured one from the Crystallography Open Database"}, "values": {"electron_mass_mₑ": 6.3, "electron_masses_by_direction_mₑ": {"along a": 2.9, "along b": 9.5, "normal to the ab plane": "over 50"}, "electron_density_of_states_mass_mₑ": 5.2, "effective_density_of_conduction_states_at_300_K_per_cm3": 3e+20, "conduction_bottom_at": "zone-boundary point k = (0.5, 0, −0.5)", "distance_to_the_next_conduction_band_eV": 0.0, "hole_mass_mₑ": "over 50", "hole_masses_by_direction_mₑ": {"along a": 38, "along b": "over 50", "normal to the ab plane": "over 50"}, "hole_density_of_states_mass_mₑ": 23, "effective_density_of_valence_states_at_300_K_per_cm3": 2.8e+21, "valence_top_at": "zone-boundary point k = (0.5, 0, −0.5)", "distance_to_the_next_valence_band_eV": 0.0}, "ground_state": {"method": "r²SCAN+rVV10", "program": "dft", "energy_above_hull_meV_per_atom": 252, "magnetic_order": "none"}, "notes_on_the_results": {"notes": ["Electrons, whose edge lies at the zone-boundary point k = (0.5, 0, −0.5): 2.85 mₑ along a, 9.48 along b and 56 normal to the ab plane, with a harmonic mean of 6.33. Their density-of-states mass, with all bands and valleys, is 5.24 mₑ. At the edge's own wavevector, the next band lies 0.12 eV higher. Among the states within 0.1 eV of the edge, that vertical distance falls to zero.", "Holes, whose edge lies at the zone-boundary point k = (0.5, 0, −0.5): 38.1 mₑ along a, 140 along b and 4700 normal to the ab plane, with a harmonic mean of 90. Their density-of-states mass, with all bands and valleys, is 23.4 mₑ. At the edge's own wavevector, the next band lies 0.03 eV lower. Among the states within 0.1 eV of the edge, that vertical distance falls to zero.", "The remaining notes are on the crystal's structure and ground state.", "Its volume ends 7% smaller than in the measured structure from which it began. The calculation leaves out thermal and zero-point expansion."], "on_the_method": {"known_error": "We have no test on crystals of molecules or on bands as narrow as its electrons' and holes', whose masses depend strongly on the functional, and whose real carriers often hop as small polarons."}}, "run_times": {"this_property": ["r²SCAN+rVV10 single point with band energies, 5 runs (80 atoms, 16 k-points): from 11 s (bands at 1 k-point) to 4.5 min (bands at 320 k-points) on 16 vCPUs, summing to 10 min.", "BoltzTraP2, band interpolation and Boltzmann transport (80 atoms, 10 bands, 162 irreducible k-points): 4 s on 4 vCPUs (AMD EPYC).", "Together these used 2.7 vCPU-hours."]}}